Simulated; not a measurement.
{"material": "amorphous SiO₂/largely crystalline HfO₂ with an oxide layer of Nb, at 10.9×10¹⁴ cations/cm²", "family": "thinner and thicker dipole layers between amorphous silica and largely crystalline hafnia", "design": {"dopant": "Nb", "codopant": null, "share": 50, "cations": 12}, "added_cations_1e14_per_cm2": {"Nb": 10.88}, "method": "Learned potentials made this structure. NEP89 quenched the two films, and PET-MAD relaxed them, and then, with every mass set to 25 u, melted the middle of the stack at 5000 K, held it at 3200 K for 4.5 ps, cooled it to 1400 K in 9 ps and then to 100 K, and relaxed it. r²SCAN at 500 eV (PAW, Γ point, dipole correction) then relaxed it for up to 12 steps, towards 0.12 eV/Å. Atoms tagged 0 stayed where the potentials put them, and those tagged 2 moved as one body. The undoped stacks' and crystalline oxides' values were calculated beforehand in the DFT code, with the same PAW files. A threshold shift is the vacuum step of a blank, which is the same stack with a layer of HfO₂, less this stack's. The blank's layer has as many cations as this one. What HSE06 adds to the blank is taken from a blank with eight. No cell was tested for whether bonds still join the silica to the hafnia.", "check_against_measurements": "At this dose the method failed its check. With La, Al and Y, mean shifts from the blank were 0.37 V off, where predicting no shift gives 0.29, though the three came out in the measured order. From the stack with no layer, which wasn't the check's zero, they were 0.20 V off. The measured values were interpolated or scaled from other doses, and the other elements and quantities are unchecked at this one. No measured shift was compared for Nb.", "limits": "There is no silicon channel, gate metal or fixed charge, and the layer was put at the interface by hand. The potentials have no explicit long-range electrostatics. PET-MAD's energies favour large dipoles more than r²SCAN's do, so it probably exaggerates differences between layers. The slab's free faces can set its gap. The melt's height is fixed by an assumed volume for each oxide, which the added thickness mostly repeats.", "note": "This is one small glass. Its step scatters from glass to glass by 0.6 to 1.2 V, depending on the layer, so only the mean of many is a prediction. A state's shares are as the DFT code divides it among the atoms, and another division would give other shares.", "zero_of_the_shifts": "The blank only adds HfO₂ to HfO₂, which should shift nothing, yet its vacuum step lies 0.41 ± 0.05 V from that of the stack with no layer, for an unknown cause. So the zero of these shifts is unsure by about that much, and those from the blank were mostly more negative than the measured ones.", "threshold_shift_of_all_cells_V": {"mean": -0.447, "standard_error": 0.063, "cells": 127, "mean_from_the_stack_with_no_layer": -0.03}, "r2SCAN": {"vacuum_step_hafnia_less_silica_eV": -1.163, "slab_gap_eV": 3.06, "highest_filled_state_shares": {"O": 0.95, "Si": 0.0, "Hf": 0.04, "Nb": 0.01}, "lowest_empty_state_shares": {"O": 0.3, "Si": 0.0, "Hf": 0.04, "Nb": 0.66}, "threshold_shift_V": -0.295, "largest_force_left_eV_per_angstrom": 0.352, "dopants": {"Nb": {"effective_coordination_number": 4.78, "oxygen_bond_angstrom": 1.924, "share_of_its_oxygens_on_Si": 0.14, "share_of_its_oxygens_on_Hf": 0.51}}, "Si_O_Si_bridges": 45, "oxygens_on_one_Si": 6, "O_O_bonds": 0}, "structure_from_the_learned_potentials": {"cell_angstrom": [10.5, 10.5, 31.0], "elements": "O O O O O O O O O Si O O Si Si O Si Si Si O O O O O O O Si O O O O O Si O O O O O O O O O O Si Si Si O Si O O O Si O O O Si Si O O Si Si Si O Si O Si Si O O Si O Si Si O Hf O O O O O O O Hf Hf O O O Hf Hf O Hf O O O Hf Hf O Hf O O O Hf O O O O O O Hf O O O O Hf O O Hf O Hf Hf O O O O Hf O Hf O O O O O Hf O Hf Hf O Hf Hf O Hf O Hf O O O O Nb O O O Nb O Nb Nb O O O O Nb Nb Nb Nb O O O O O O O O O O Nb O O O O Nb O Nb O O Nb O O O", "tags": "100100010010101110101101110110001101111000110010000000101110111110110000222121121221112121122211111112121211212221111122122112111222221221222122111111111111111111111111111111111111111111", "positions_angstrom": [[1.887, 1.582, 10.386], [7.977, 2.748, 6.671], [0.426, 9.484, 7.253], [8.034, 4.397, 14.617], [2.584, 2.646, 5.544], [4.185, 0.449, 6.005], [9.515, 9.741, 5.067], [1.74, 5.573, 9.763], [2.039, 4.202, 7.57], [7.746, 1.691, 7.867], [9.197, 0.791, 14.125], [6.371, 1.012, 7.41], [2.574, 0.718, 9.188], [0.568, 9.525, 5.627], [5.083, 0.783, 18.501], [5.252, 4.939, 9.482], [1.268, 6.48, 10.996], [9.56, 9.828, 8.041], [6.566, 10.294, 9.978], [1.297, 8.131, 5.13], [8.078, 6.441, 9.796], [4.198, 0.733, 9.413], [8.597, 4.931, 5.43], [8.364, 8.386, 11.577], [7.543, 2.164, 9.41], [2.369, 1.246, 11.929], [0.085, 3.268, 6.042], [8.817, 5.645, 12.001], [5.409, 5.94, 10.784], [8.351, 9.051, 7.286], [9.152, 0.88, 7.871], [5.559, 10.349, 6.663], [6.901, 7.7, 15.999], [10.391, 7.163, 10.586], [2.138, 6.81, 7.305], [2.163, 9.663, 9.492], [9.689, 9.57, 9.639], [6.177, 1.868, 11.667], [1.028, 5.652, 12.396], [9.245, 4.48, 8.014], [2.243, 1.184, 7.696], [7.773, 6.522, 7.381], [8.873, 6.942, 11.063], [2.916, 9.057, 10.814], [9.147, 3.828, 6.505], [1.614, 5.299, 5.247], [4.938, 2.915, 11.652], [8.038, 7.598, 5.044], [1.598, 0.23, 5.294], [6.657, 4.666, 8.64], [1.607, 3.85, 6.052], [4.051, 5.562, 8.563], [10.165, 6.702, 6.41], [6.602, 9.758, 5.523], [7.17, 1.155, 10.624], [1.216, 6.734, 5.97], [1.207, 1.413, 13.042], [2.044, 6.994, 16.357], [5.128, 9.878, 9.409], [2.69, 1.112, 6.126], [5.077, 5.718, 12.363], [2.274, 7.688, 11.265], [9.26, 9.709, 11.209], [4.461, 8.786, 10.393], [0.159, 0.293, 13.609], [8.066, 5.465, 8.561], [4.755, 3.524, 10.147], [8.472, 0.613, 11.4], [8.619, 6.443, 6.008], [5.19, 9.317, 7.895], [2.451, 5.576, 8.318], [8.099, 9.102, 5.674], [5.579, 4.008, 24.139], [4.11, 7.509, 25.526], [2.814, 2.262, 25.901], [1.63, 9.153, 22.224], [5.256, 9.258, 25.952], [4.922, 7.778, 20.524], [5.474, 0.233, 20.917], [8.109, 4.01, 23.949], [6.65, 8.969, 18.779], [6.696, 5.758, 24.43], [1.445, 2.262, 24.426], [1.824, 2.235, 22.26], [7.211, 4.132, 20.168], [1.859, 4.037, 20.341], [1.446, 9.26, 24.424], [7.911, 8.965, 17.258], [0.007, 2.258, 25.953], [0.523, 2.485, 20.704], [1.454, 7.848, 14.222], [2.815, 9.263, 25.899], [2.813, 5.764, 25.9], [4.109, 0.508, 25.529], [3.261, 3.996, 21.774], [4.328, 2.248, 21.735], [8.374, 4.15, 21.819], [4.286, 9.21, 22.694], [9.523, 3.169, 13.266], [9.872, 4.31, 20.222], [10.386, 4.289, 18.012], [2.86, 7.51, 23.942], [0.771, 0.579, 20.134], [5.254, 5.758, 25.951], [10.198, 7.73, 20.432], [8.064, 5.761, 25.905], [6.927, 2.34, 22.188], [3.589, 0.372, 21.978], [0.329, 4.011, 24.14], [9.608, 9.684, 21.519], [0.33, 7.511, 24.138], [0.008, 9.26, 25.952], [9.36, 7.51, 25.532], [9.463, 2.277, 21.917], [4.736, 4.095, 20.221], [5.836, 5.864, 20.67], [3.053, 9.898, 20.272], [8.579, 1.363, 18.137], [4.108, 4.008, 25.53], [8.11, 0.51, 23.947], [7.29, 9.233, 22.329], [8.066, 2.262, 25.906], [8.111, 7.509, 23.947], [5.884, 2.343, 20.294], [1.775, 5.811, 22.311], [6.697, 2.26, 24.431], [9.076, 2.555, 16.413], [4.267, 5.804, 22.026], [3.387, 5.049, 15.104], [2.859, 0.51, 23.943], [5.581, 0.51, 24.139], [9.362, 0.509, 25.53], [0.331, 0.51, 24.135], [1.445, 5.762, 24.426], [3.383, 7.629, 21.931], [5.256, 2.259, 25.956], [6.697, 9.26, 24.429], [8.12, 0.568, 21.828], [5.583, 7.509, 24.138], [9.359, 4.009, 25.533], [8.065, 9.262, 25.904], [0.592, 5.892, 20.71], [2.857, 4.01, 23.945], [0.007, 5.76, 25.954], [10.442, 9.782, 12.33], [6.106, 6.517, 13.34], [0.836, 8.607, 16.066], [3.598, 2.238, 12.238], [0.82, 5.928, 18.615], [6.541, 2.039, 15.0], [5.031, 9.504, 19.465], [3.948, 8.464, 18.116], [0.932, 9.301, 20.468], [2.124, 6.159, 14.087], [7.271, 0.276, 16.771], [3.6, 6.187, 12.835], [4.296, 2.81, 16.808], [8.68, 5.164, 17.482], [2.57, 7.262, 18.206], [8.333, 2.395, 14.735], [6.925, 4.652, 17.835], [8.637, 7.821, 21.816], [9.288, 10.057, 18.205], [0.653, 5.11, 14.756], [6.141, 6.048, 18.654], [6.896, 5.525, 22.358], [7.584, 7.228, 20.541], [9.635, 8.151, 16.308], [5.298, 4.134, 12.656], [1.29, 8.832, 17.945], [4.437, 0.104, 15.794], [1.52, 3.74, 16.978], [9.662, 4.985, 13.56], [3.562, 5.598, 18.084], [0.782, 10.182, 15.004], [2.158, 7.45, 20.187], [6.754, 2.734, 18.076], [3.243, 4.299, 16.768], [10.217, 2.404, 18.717], [5.454, 1.228, 16.577], [7.729, 1.225, 19.953], [8.825, 6.635, 14.369], [7.104, 6.235, 14.908], [6.137, 5.008, 16.177], [2.869, 10.192, 11.972], [9.476, 5.968, 22.092]]}, "structure_after_r2SCAN": {"cell_angstrom": [10.5, 10.5, 31.0], "elements": "O O O O O O O O O Si O O Si Si O Si Si Si O O O O O O O Si O O O O O Si O O O O O O O O O O Si Si Si O Si O O O Si O O O Si Si O O Si Si Si O Si O Si Si O O Si O Si Si O Hf O O O O O O O Hf Hf O O O Hf Hf O Hf O O O Hf Hf O Hf O O O Hf O O O O O O Hf O O O O Hf O O Hf O Hf Hf O O O O Hf O Hf O O O O O Hf O Hf Hf O Hf Hf O Hf O Hf O O O O Nb O O O Nb O Nb Nb O O O O Nb Nb Nb Nb O O O O O O O O O O Nb O O O O Nb O Nb O O Nb O O O", "tags": "100100010010101110101101110110001101111000110010000000101110111110110000222121121221112121122211111112121211212221111122122112111222221221222122111111111111111111111111111111111111111111", "positions_angstrom": [[1.972, 1.549, 10.401], [7.977, 2.748, 6.671], [0.426, 9.484, 7.253], [8.482, 4.393, 14.736], [2.584, 2.646, 5.544], [4.185, 0.449, 6.005], [9.515, 9.741, 5.067], [1.758, 5.55, 9.769], [2.039, 4.202, 7.57], [7.746, 1.691, 7.867], [9.484, 0.717, 14.175], [6.371, 1.012, 7.41], [2.637, 0.7, 9.178], [0.568, 9.525, 5.627], [5.453, 0.053, 17.926], [5.262, 4.951, 9.483], [1.411, 6.476, 11.033], [9.56, 9.828, 8.041], [6.672, 10.293, 9.926], [1.297, 8.131, 5.13], [8.233, 6.395, 9.817], [4.265, 0.74, 9.391], [8.597, 4.931, 5.43], [8.469, 8.336, 11.607], [7.597, 2.17, 9.414], [2.508, 1.215, 11.924], [0.085, 3.268, 6.042], [9.053, 5.573, 12.009], [5.519, 5.939, 10.779], [8.351, 9.051, 7.286], [9.152, 0.88, 7.871], [5.559, 10.349, 6.663], [7.352, 7.626, 16.015], [10.539, 7.209, 10.691], [2.138, 6.81, 7.305], [2.269, 9.636, 9.492], [9.723, 9.548, 9.632], [6.246, 1.831, 11.639], [1.298, 5.632, 12.434], [9.245, 4.48, 8.014], [2.243, 1.184, 7.696], [7.773, 6.522, 7.381], [9.016, 6.897, 11.097], [3.048, 9.034, 10.805], [9.147, 3.828, 6.505], [1.614, 5.299, 5.247], [5.038, 2.908, 11.637], [8.038, 7.598, 5.044], [1.598, 0.23, 5.294], [6.657, 4.666, 8.64], [1.607, 3.85, 6.052], [4.051, 5.562, 8.563], [10.165, 6.702, 6.41], [6.602, 9.758, 5.523], [7.27, 1.133, 10.622], [1.216, 6.734, 5.97], [1.397, 1.333, 13.086], [2.652, 6.947, 16.226], [5.213, 9.896, 9.399], [2.69, 1.112, 6.126], [5.317, 5.709, 12.382], [2.475, 7.635, 11.249], [9.353, 9.668, 11.225], [4.595, 8.795, 10.392], [0.402, 0.165, 13.625], [8.066, 5.465, 8.561], [4.785, 3.535, 10.153], [8.555, 0.574, 11.42], [8.619, 6.443, 6.008], [5.19, 9.317, 7.895], [2.451, 5.576, 8.318], [8.099, 9.102, 5.674], [6.58, 3.944, 24.213], [5.11, 7.445, 25.601], [3.815, 2.198, 25.976], [2.552, 9.057, 22.283], [6.257, 9.194, 26.026], [5.787, 7.67, 20.539], [6.039, 0.377, 20.544], [9.11, 3.946, 24.023], [7.444, 8.909, 18.79], [7.697, 5.694, 24.504], [2.446, 2.197, 24.501], [2.768, 2.034, 22.23], [8.101, 4.066, 20.337], [2.746, 3.932, 20.426], [2.447, 9.196, 24.498], [8.504, 8.889, 17.162], [1.008, 2.194, 26.027], [1.423, 2.358, 20.676], [1.719, 7.804, 14.248], [3.816, 9.199, 25.973], [3.814, 5.7, 25.975], [5.11, 0.444, 25.603], [4.171, 3.956, 21.871], [5.298, 2.223, 22.039], [9.337, 4.098, 21.907], [5.203, 9.22, 22.619], [9.854, 3.148, 13.28], [10.762, 4.2, 20.284], [10.962, 4.166, 18.09], [3.86, 7.446, 24.016], [1.588, 0.439, 20.082], [6.255, 5.694, 26.026], [11.082, 7.624, 20.471], [9.064, 5.697, 25.98], [7.929, 2.235, 22.329], [4.416, 0.369, 21.97], [1.33, 3.947, 24.214], [10.565, 9.549, 21.638], [1.331, 7.447, 24.213], [1.008, 9.196, 26.026], [10.361, 7.446, 25.606], [10.456, 2.206, 21.974], [5.601, 4.027, 20.373], [6.743, 5.823, 20.782], [3.825, 9.707, 20.279], [9.17, 1.253, 18.157], [5.109, 3.944, 25.604], [9.11, 0.446, 24.022], [8.221, 9.192, 22.37], [9.066, 2.198, 25.981], [9.112, 7.445, 24.022], [6.81, 2.35, 20.58], [2.721, 5.716, 22.37], [7.698, 2.196, 24.506], [9.515, 2.521, 16.488], [5.215, 5.763, 22.147], [3.697, 4.807, 14.999], [3.86, 0.446, 24.017], [6.582, 0.446, 24.214], [10.363, 0.444, 25.605], [1.331, 0.446, 24.21], [2.445, 5.698, 24.5], [4.295, 7.587, 21.953], [6.257, 2.195, 26.031], [7.698, 9.196, 24.503], [9.173, 0.489, 21.923], [6.584, 7.445, 24.213], [10.36, 3.945, 25.608], [9.066, 9.198, 25.979], [1.513, 5.78, 20.762], [3.858, 3.946, 24.02], [1.007, 5.696, 26.028], [10.581, 9.73, 12.31], [6.445, 6.4, 13.335], [1.308, 8.513, 16.119], [3.707, 2.235, 12.241], [1.547, 5.768, 18.627], [6.987, 2.036, 14.913], [5.703, 9.35, 19.332], [4.693, 8.025, 18.159], [1.832, 9.172, 20.514], [2.451, 6.126, 14.167], [7.82, 0.2, 16.69], [3.906, 6.287, 12.912], [4.786, 2.447, 16.658], [9.213, 4.965, 17.613], [3.202, 7.008, 18.133], [8.777, 2.373, 14.784], [7.441, 4.442, 17.833], [9.531, 7.719, 21.858], [9.992, 10.023, 17.891], [0.97, 5.081, 14.804], [6.804, 5.843, 18.735], [7.904, 5.548, 22.438], [8.483, 7.175, 20.558], [10.201, 7.818, 16.439], [5.449, 4.112, 12.632], [2.003, 8.638, 17.956], [5.094, -0.139, 15.161], [2.011, 3.532, 16.964], [10.004, 4.984, 13.552], [4.13, 5.294, 17.883], [1.042, 10.056, 15.011], [3.022, 7.255, 20.191], [7.249, 2.571, 18.339], [3.752, 3.974, 16.621], [10.811, 2.28, 18.786], [5.926, 0.893, 16.236], [8.566, 1.046, 20.084], [9.155, 6.622, 14.323], [7.449, 6.16, 14.917], [6.578, 4.894, 16.219], [3.006, 10.164, 11.963], [10.447, 5.882, 22.156]]}, "run_times": ["melt and quench of 2 cells with the learned potential PET-MAD, 64 runs (186 atoms): 3,165 to 6,610 s each on 4 vCPUs (AMD EPYC, Intel Xeon).", "r²SCAN relaxation, 128 runs (186 atoms): 113 to 1,153 s each on 16 vCPUs (AMD EPYC, Intel Xeon).", "HSE06 single point, 4 runs (186 atoms): 591 to 1,228 s each on 16 vCPUs (AMD EPYC, Intel Xeon)."]}